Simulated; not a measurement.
{"formula": "Sr4Sn3O10", "space_group": "I4/mmm", "property": "electronic permittivity and Born charges", "method": {"name": "HSE06 perturbation theory, with the ions held, on the structure from r²SCAN", "program": "dft", "known_error": "In our tests of HSE06 on 19 crystals without moments, the electronic permittivity was typically 2% from the measured one, and at worst 35% too low."}, "notes": ["The indices and the reflectance, at normal incidence, hold well below the gap and above the vibrations, and the polarisability is by Clausius and Mossotti's relation. A single permittivity is a mean over directions, and the single index and the reflectance follow from the mean electronic permittivity. The principal indices are listed lowest first, and the birefringence is their spread.", "Tensors have x along a and y in the plane of a and b, and a Born tensor is that of the atom at its site's listed position, with a row for each direction of the field. An element's sites are numbered in the structure's order.", "The structure's stability wasn't tested in HSE06.", "The values leave out spin–orbit coupling.", "The remaining notes are on the crystal's structure and ground state.", "The gap in r²SCAN is typically 20 to 30% too narrow, by our tests."], "values": {"electronic_permittivity": 3.61, "refractive_index": 1.9, "principal_refractive_indices": [1.897, 1.897, 1.903], "birefringence": 0.006, "reflectance_below_the_gap": 0.096, "electronic_polarisability_Å3_per_formula_unit": 26.4, "electronic_permittivity_tensor": [[3.6, 0, 0], [0, 3.6, 0], [0, 0, 3.62]], "born_charges_e": [{"site": "Sr1", "mean": 2.48, "tensor": [[2.35, 0, 0], [0, 2.35, 0], [0, 0, 2.74]]}, {"site": "Sr2", "mean": 2.55, "tensor": [[2.57, 0, 0], [0, 2.57, 0], [0, 0, 2.51]]}, {"site": "Sn1", "mean": 4.27, "tensor": [[4.3, 0, 0], [0, 4.3, 0], [0, 0, 4.2]]}, {"site": "Sn2", "mean": 4.2, "tensor": [[4.3, 0, 0], [0, 4.3, 0], [0, 0, 4.01]]}, {"site": "O1", "mean": -2.28, "tensor": [[-1.82, 0, 0], [0, -3.27, 0], [0, 0, -1.76]]}, {"site": "O2", "mean": -2.27, "tensor": [[-1.8, 0, 0], [0, -1.8, 0], [0, 0, -3.19]]}, {"site": "O3", "mean": -2.24, "tensor": [[-1.92, 0, 0], [0, -1.92, 0], [0, 0, -2.88]]}, {"site": "O4", "mean": -2.29, "tensor": [[-1.85, 0, 0], [0, -3.26, 0], [0, 0, -1.76]]}]}, "structure": {"cell": {"a": 4.063, "c": 28.777}, "sites": [["Sr", "4e", 0, 0, 0.2963], ["Sr", "4e", 0, 0, 0.4304], ["Sn", "2a", 0, 0, 0], ["Sn", "4e", 0, 0, 0.1416], ["O", "4c", 0, 0.5, 0], ["O", "4e", 0, 0, 0.0706], ["O", "4e", 0, 0, 0.2127], ["O", "8g", 0, 0.5, 0.14]], "relaxed_in": "r²SCAN", "starting_structure": "a calculated one from the Open Quantum Materials Database"}, "ground_state": {"method": "r²SCAN", "program": "dft", "energy_above_hull_meV_per_atom": 20, "magnetic_order": "none"}, "run_times": {"this_property": ["HSE06 single point (17 atoms, 25 k-points): 29 s on 16 vCPUs (Intel Xeon).", "HSE06 DFPT permittivity and Born charges with their ground state (17 atoms, 25 k-points): 5.8 min on 16 vCPUs (AMD EPYC).", "Together these used 1.7 vCPU-hours."]}}